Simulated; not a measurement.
{"formula": "Fe2Ni9Ag", "space_group": "P4/mmm", "property": "Bader charges", "method": {"name": "r²SCAN, with Bader's analysis of the density", "program": "our DFT code", "known_error": "In our tests on over 100 crystals, our DFT code's and VASP's mean charges of an element differed by 0.01 e in the median, and by about 0.3 e at most, in perchlorates, where our DFT code's match a calculation with all the electrons."}, "notes": ["Sites are numbered by element in the order of the structure's list, and are given only where an element's atoms differ by 0.05 e or more.", "A Bader charge is not an oxidation state: in a salt it's usually smaller, and in an alloy it also counts how the atoms share the space.", "Our own script averages the atoms' charges, and gives any maximum of the density on a bond between two like atoms of a non-metal or metalloid to those atoms.", "Electrons between the atoms, as in an electride, count as an atom's unless the density has a maximum there.", "The remaining notes are on the crystal's structure and ground state.", "r²SCAN puts the magnetic metals Cr, Fe and Co too low in energy beside many of their compounds, so one that has been made can seem unstable, most of all where that element is among its competing phases.", "r²SCAN can give a metal moments that are too large, or that the real one lacks, and can choose the wrong order."], "structure": {"cell": {"a": 3.56, "c": 10.67}, "sites": [["Fe", "2g", 0, 0, 0.3358], ["Ni", "1c", 0.5, 0.5, 0], ["Ni", "2e", 0, 0.5, 0.5], ["Ni", "2h", 0.5, 0.5, 0.3389], ["Ni", "4i", 0, 0.5, 0.1789], ["Ag", "1a", 0, 0, 0]], "relaxed_in": "r²SCAN", "starting_structure": "a guess, made by putting other elements into a known structure and scaling its cell"}, "values": {"mean_charges_e": {"Fe": 0.52, "Ni": -0.09, "Ag": -0.18}, "charges_of_unlike_sites_e": {"Ni1": 0.05, "Ni2": -0.17, "Ni3": -0.15, "Ni4": -0.07}, "mean_basin_volumes_Å3": {"Fe": 10.1, "Ni": 11.2, "Ag": 14.4}}, "ground_state": {"method": "r²SCAN", "program": "our DFT code", "energy_above_hull_meV_per_atom": 88, "magnetic_order": "ferromagnetic"}, "run_times": {"this_property": ["Our DFT code, r²SCAN single point with Bader charges (12 atoms, 726 k-points, spin-polarised): 81 s on 16 vCPUs (Intel Xeon)."]}}